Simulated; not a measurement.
{"formula": "BaMg4Ga", "space_group": "Pmma", "property": "plasma frequency and Fermi velocity", "method": {"name": "r²SCAN", "program": "The DFT code and BoltzTraP2 26.3.1", "known_error": "In our tests on 28 metals, its plasma frequencies missed the measured ones by 13% in the median and were mostly too high, most of all in the magnets Fe and FeSn, at 1.7 and 2.6 times the measured."}, "notes": ["BoltzTraP2 interpolated the bands from 300 irreducible k-points. The sums over the Fermi surface are at 300 K, without spin–orbit coupling. The plasma frequency is Drude's, unscreened. All electrons are taken to have one mean free path λ, which isn't calculated. Correlations that make electrons heavier are left out."], "structure": {"cell": {"a": 8.642, "b": 4.57, "c": 8.299}, "sites": [["Ba", "2e", 0.25, 0, 0.3945], ["Mg", "2a", 0, 0, 0], ["Mg", "2f", 0.25, 0.5, 0.0436], ["Mg", "4j", 0.066, 0.5, 0.719], ["Ga", "2e", 0.25, 0, 0.8023]], "relaxed_in": "r²SCAN", "starting_structure": "a calculated one from the Alexandria database"}, "values": {"plasma_frequency_eV": 2.87, "rms_fermi_velocity_1e5_m_per_s": 4.78, "resistivity_times_mean_free_path_1e-16_ohm_m2": 31.7, "lowest_plasma_frequency_eV": 2.18, "highest_plasma_frequency_eV": 3.19, "resistivity_times_mean_free_path_along_best_axis_1e-16_ohm_m2": 24.8, "resistivity_times_mean_free_path_along_worst_axis_1e-16_ohm_m2": 53.1}, "ground_state": {"method": "r²SCAN", "program": "dft", "energy_above_hull_meV_per_atom": 37, "magnetic_order": "none"}, "notes_on_the_results": {"notes": ["The plasma frequency is 3.19 eV along a, 3.13 along b and 2.18 along c, with a root mean square of 2.87. On their own k-mesh, these sums have 0.38 states per eV and atom at the Fermi level.", "The resistivity times λ is 24.8 × 10⁻¹⁶ Ω m² along a, 28.1 along b and 53.1 along c, with a harmonic mean of 31.7."]}, "run_times": {"this_property": ["r²SCAN single point with band energies, 5 runs (12 atoms, 160 k-points): from 10 s (bands at 52 k-points) to 22 s (bands at 320 k-points) on 16 vCPUs (AMD EPYC), summing to 82 s.", "BoltzTraP2, band interpolation and Boltzmann transport, 3 runs (12 atoms, 7 bands): from 3 s (52 irreducible k-points) to 4 s (300 irreducible k-points) on 4 vCPUs (AMD EPYC), summing to 11 s.", "Together these used 23 vCPU-minutes."]}}